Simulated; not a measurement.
{"formula": "K2GeF6", "space_group": "P-3m1", "property": "point defect", "of": {"defect": "Al on Ge's site"}, "method": {"name": "DD-RSH-CAM supercell at one k-point, with the atoms held where r²SCAN left them after a search in PBEsol, and corrected for its size", "program": "VASP 6.6.1, with our DFT code for the band gap and the permittivities, and pydefect 0.10.1 for the correction", "known_error": "Four deep acceptors' levels were 0.4 to 1.2 eV deeper than measured."}, "notes": ["Charges from +1 to −1 were calculated, in a supercell of 54 atoms whose images lie 9.7 Å apart. There, at one mean-value k-point, away from Γ, VASP relaxed ten defect structures with PBEsol, and then, with r²SCAN, the best at each charge that the defect held. A relaxation stops, often at its first step in the second functional, once it is predicted to gain under 4 meV more in the first or 8 meV in the second, and that gain is counted. One that runs out of steps may have up to 50 meV left. The size correction (after Kumagai and Oba) uses a static permittivity of 5.7 to 7.5 by axis.", "Only the nearest neighbours are listed, so longer bonds may be left out.", "In our tests on seven alkali halides, DD-RSH-CAM's gap was within 0.45 eV of the measured one in five, and 0.8 and 1.3 eV too wide in the two fluorides. So this gap may be too wide, and levels may lie nearer one edge or both than is given.", "The remaining notes are on the crystal's structure and ground state.", "The gap of a halide in r²SCAN is typically 25 to 35% too narrow, by our tests."], "caution": "Some of these results are doubtful; see the notes after them.", "values": {"host_band_gap_eV": 13.48, "stable_charges": [0, -1], "further_charges_may_be_stable": true, "transition_levels": [{"charges": "0/-1", "above_valence_band_eV": 5.09, "below_conduction_band_eV": 8.39}]}, "structure": {"cell": {"a": 5.61, "c": 4.614}, "sites": [["K", "2d", "1/3", "2/3", 0.2991], ["Ge", "1a", 0, 0, 0], ["F", "6i", 0.1539, 0.8461, 0.7805]], "relaxed_in": "r²SCAN", "starting_structure": "a measured one from the Crystallography Open Database"}, "ground_state": {"method": "r²SCAN", "program": "our DFT code", "energy_above_hull_meV_per_atom": 0, "magnetic_order": "none"}, "notes_on_the_results": {"notes": ["VASP then ran DD-RSH-CAM on three of the defect's structures and on the perfect cell, with the atoms held. Those are the states that were stable in r²SCAN or might become so, and the hybrid hasn't tested any other charge. The valence-band top is the perfect cell's highest level, moved by r²SCAN's step from its k-point to the true top, and the gap of 13.5 eV is DD-RSH-CAM's by our DFT code. DD-RSH-CAM's share of exact exchange falls from 100% at short range to 49% at long range, which is the inverse of the crystal's electronic permittivity, and is half way between at 0.3 Å.", "As the Fermi level rises through the gap, the defect's charge goes from 0 to −1. (0/−1) lies 5.09 eV above the valence-band top and 8.39 eV below the conduction-band bottom. No positive state was found to be stable in the gap (but no starting structure put a second hole into the first one's distortion).", "Counting from the valence-band top, the study from r²SCAN's energies, in HSE06's gap of 8.7 eV, has (0/−1) at 3.64 eV. That puts (0/−1) 5.10 eV below HSE06's conduction-band bottom. That study's energy at a charge of 0 isn't plain r²SCAN's, whose self-interaction tends to spread a carrier. The trapped hole's energy is taken from its orbital, as calculated in the same structure without that carrier.", "At a charge of −1, it has 6 F at 1.81 Å, where Ge had 6 F at 1.81 Å. At a charge of 0, with one unpaired electron and 98% of the atoms' spin on two F, it has 6 F at 1.74 to 1.89 Å, where Ge had 6 F at 1.81 Å.", "At a charge of 0, DD-RSH-CAM leaves a force of 1.0 eV/Å, net of any in the perfect cell, on an atom, so that state might gain up to some tenths of an eV by relaxing. With self-interaction taken out, the study in r²SCAN traps a hole 3.64 eV from the valence-band top, at a charge of 0. Methods can differ by half an eV or more on such a carrier, even on one structure."]}, "run_times": {"this_property": ["Our DFT code, r²SCAN DFPT permittivity and Born charges with their ground state (9 atoms, 80 k-points, further k-points of its own for the field's response): 13 s on 4 vCPUs (AMD EPYC).", "Our DFT code, RPA@r²SCAN dielectric matrix at one q-point with its ground state (9 atoms, 9 k-points, 1,129 empty bands, 150 eV screening cutoff): 15 s on 16 vCPUs (AMD EPYC).", "Our DFT code, DD-RSH-CAM single point (9 atoms, 48 k-points): 17 s on 16 vCPUs (AMD EPYC).", "Our DFT code, DD-RSH-CAM's screened stand-in single point with band energies (9 atoms, 48 k-points, bands at 2 k-points): 20 s on 16 vCPUs (AMD EPYC).", "Our DFT code, r²SCAN single point (9 atoms, 80 k-points): 5 s on 4 vCPUs (AMD EPYC).", "Our DFT code, HSE06 single point with band energies (9 atoms, 48 k-points, bands at 2 k-points): 18 s on 16 vCPUs (AMD EPYC).", "Our DFT code, r²SCAN single point with band energies (9 atoms, 175 k-points, bands at 4 k-points): 7 s on 4 vCPUs (AMD EPYC).", "Our DFT code, r²SCAN DFPT Γ-point phonons, permittivity and Born charges with their ground state (9 atoms, 80 k-points, further k-points of its own for the field's response): 13 s on 16 vCPUs (AMD EPYC).", "pydefect, finite-size charge corrections, 16 runs: 2 to 4 s each on 4 vCPUs, summing to 34 s.", "Its runs, timed or not, include those on the perfect crystal, and the semilocal search for the defect's structures."]}}